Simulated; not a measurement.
{"formula": "HfGeO4", "space_group": "I4_1/a", "property": "relaxed structure and ground state", "method": {"name": "HSEsol", "program": "dft", "in_general": "The crystal is relaxed with density functional theory in a plane-wave PAW code, using HSEsol, a hybrid of PBEsol with a quarter of exact exchange at short range, with spin. DFT starts from a learned potential's guess (PET-MAD or PET-OMat) where that lies near the starting structure, and from the starting structure too where the guess goes far. A few collinear magnetic orders are tried wherever a moment survives, and the relaxation keeps the starting symmetry unless such an order lowers it. All this is at 0 K, for perfectly ordered crystals, without zero-point energy, spin–orbit coupling, a Hubbard U or long-range dispersion forces. Here r²SCAN relaxes each crystal first and searches its magnetic orders. HSEsol then relaxes it again on a coarser k-mesh, and its energy is corrected to the usual mesh by the change that r²SCAN shows between the two. In HSE06, where we tested it, that leaves an error of about 2 meV per atom in an insulator, and up to 20 in a metal. Where both functionals give a crystal no moments and a gap of over 0.15 eV, and r²SCAN shows that the coarser mesh displaces its structure, that is corrected in the same way.", "caveats": ["HSEsol keeps HSE06's screening length, which HSE06's authors chose partly by its agreement with 13 solids' measured band gaps, and this crystal may have been among them."]}, "values": {"volume_Å3_per_atom": 10.08, "density_g_per_cm3": 8.65, "formation_energy_eV_per_atom": -2.797, "band_gap_eV": 6.28, "least_direct_gap_eV": 6.43, "magnetic_order": "none"}, "structure": {"origin_choice": 2, "cell": {"a": 4.821, "c": 10.41}, "sites": [["Hf", "4a", 0, 0.25, 0.125], ["Ge", "4b", 0, 0.25, 0.625], ["O", "16f", 0.1722, 0.0177, 0.2925]], "relaxed_in": "HSEsol", "starting_structure": "a measured one from the Crystallography Open Database", "before_relaxation": {"space_group": "I4_1/a", "origin_choice": 2, "cell": {"a": 4.862, "c": 10.497}, "sites": [["Hf", "4a", 0, 0.25, 0.125], ["Ge", "4b", 0, 0.25, 0.625], ["O", "16f", 0.1739, 0.0178, 0.2919]]}}, "measured": ["Measured at an unlisted temperature: a = 4.862 Å and c = 10.497 Å (Ennaciri et al., Journal of the Less Common Metals, 1986; COD 1001684). The relaxed volume is 2.5% smaller. In the measured cell, the relaxed fractional coordinates put every atom within 0.01 Å of its measured place."], "notes_on_the_results": {"notes": ["Relaxed HfGeO₄: space group I4_1/a, 12 atoms in the primitive cell, 10.08 Å³ per atom, 8.65 g/cm³", "Neighbours: Hf has 8 O (4 at 2.12 and 4 at 2.23 Å) [HfO₈ triangular dodecahedron]. Ge has 4 O at 1.76 Å [GeO₄ tetrahedron, angles 104 to 122°]. O has 1 Ge at 1.76 Å and 2 Hf at 2.12 and 2.23 Å. The shortest Hf–Ge distance is 3.41 Å, Hf–Hf 3.55 Å and Ge–Ge 3.55 Å.", "Formation energy: −2.797 eV per atom, from hcp Hf (space group P6_3/mmc), Ge (space group Fd-3m) and O₂ molecules.", "Magnetism: no moments.", "r²SCAN had relaxed the crystal to 10.33 Å³ per atom.", "Band gap (HSEsol): 6.28 eV, indirect, from Γ to a point near k = (0.57, 0.16, 0.02). The least direct gap is 6.43 eV, at a point near k = (0.57, 0.11, 0.02). On this structure r²SCAN's gap is 5.17 eV, and its least direct gap is 5.30 eV. Here k is in the reciprocal axes of the conventional cell."]}, "run_times": {"this_calculation": ["r²SCAN single point, 4 runs (12 atoms): from 5 s (32 k-points) to 16 s (432 k-points) on 4 vCPUs, summing to 37 s.", "r²SCAN relaxation (12 atoms, 75 k-points, 5 steps): 4 s on 16 vCPUs (AMD EPYC).", "HSEsol relaxation (12 atoms, 32 k-points, 6 steps): 2.0 min on 16 vCPUs (AMD EPYC).", "r²SCAN single point with band energies, 3 runs (12 atoms, 75 k-points): from 6 s (bands at 19 k-points) to 13 s (bands at 81 k-points) on 4 vCPUs (AMD EPYC), summing to 26 s.", "HSEsol single point with band energies (12 atoms, 4×4×4 k-mesh, bands at 2 k-points): 35 s on 16 vCPUs (Intel Xeon).", "Together these used 47 vCPU-minutes."]}}